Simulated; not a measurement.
{"material": "amorphous Ti₀.₇Hf₀.₃O₂ on InGaAs₂", "family": "amorphous insulators on silicon, germanium and other cubic channels", "design": {"channel": "InGaAs2", "host": "Ti", "guest": "Hf", "share": 0.3, "nitrogen": 0}, "what": "one periodic stack of amorphous Ti₀.₇Hf₀.₃O₂ and InGaAs₂(001), with two interfaces", "formula": "Ga24Hf14In24Ti33As40O106", "method": "A stack is periodic, with two abrupt interfaces on InGaAs₂(001), and has no native oxide, interlayer, hydrogen or fixed charge. Both of the channel's faces end in Ga and In. The insulator has just enough extra anions to take the electrons of the faces' cut bonds. The channel is an unstrained, ordered cell of eight atoms, and not a random alloy. The insulator was melted and quenched between the faces by the learned potential PET-MAD, with every mass set to 25 u, under restraints that keep the channel whole, its back bonds free of anions, the anions apart and the film unpolarised. Then r²SCAN relaxed it for up to about eight steps at one k-point, with the channel's inner planes held, and lined up the two sides by the potentials at their atoms. The insulator's edges are medians over 6 cells of the glass alone, which PET-MAD quenched and r²SCAN relaxed. They are from PBE0 with 1/ε∞ of exact exchange, in one snapshot of PET-MAD's zero-point and 300 K vibrations. The channel's edges are HSE06's at r²SCAN's lattice, with the valence edge raised as spin–orbit coupling raises r²SCAN's. The code is our DFT code, but for the channel's lattice and spin–orbit shift and the glass's ε∞, which are VASP's.", "check_against_measurements": {"summary": "This method failed its check, against internal photoemission from one group on 12 channels and photoemission from seven groups on silicon. Between channels, a change in the insulator's conduction edge over the channel's valence edge was 0.68 eV off (root mean square), where 0.5 was allowed and predicting no change gives 0.70. A change of insulator was 0.69 eV off for electrons, against 0.64, and 0.87 for holes, against 0.92. Without silica, both were about twice as far off as predicting no change. Against internal photoemission, the conduction edges of insulators other than silica lay 0.5 eV too low on silicon, on average, and 0.5 eV too high on germanium. Barriers for holes were 0.7 eV too high on average, and Al₂O₃'s and HfO₂'s on silicon 0.9 to 2.3 eV too high. Nine of the alloy channels weren't compared, SiGe among them. The channel's gap, which the barrier for electrons subtracts, is unchecked, as are the density, the permittivity and the bonds.", "properties": {}}, "caveats": ["The potential feels no long-range field, and it sets where the ions near the interface end up, and so the interface's dipole. Melting eight pairs again in r²SCAN moved their mean barriers by up to 0.7 eV, and the standard errors leave that out.", "A stack has a gap if r²SCAN gives it over 0.3 eV at its one k-point. The others are averaged in, and the mean is unsound if they are the majority.", "By our own rule, a cell is partly crystallised if its cations' strongest Bragg peak is over half a perfect crystal's. Glassy ones have 0.15 to 0.4 of it, and some lie between.", "The hybrid's gaps of these glasses can miss those of real films by about 2 eV either way. Silica's is 9.9 eV against a measured 8.9 (Afanas'ev and Stesmans, 2000)."], "this_stack": {"electron_barrier_ev": 1.768, "hole_barrier_ev": 2.627, "r2scan_gap_at_one_k_point_ev": 1.408}, "mean_of_all_stacks": {"electron_barrier_ev": 1.657, "hole_barrier_ev": 2.739, "percent_with_a_gap": 100.0}, "partly_crystallised": false, "strongest_bragg_peak_of_the_cations": 0.162, "mean_atom_of_the_channel_faces": {"bonds_to_insulator_anions": 2.25, "bonds_to_insulator_cations": 0.25, "bonds_along_the_face": 0.0, "share_with_under_four_bonds": 0.0}, "largest_force_left_ev_angstrom": 0.071, "quench_ps": 13.8, "structure_from_learned_potential": {"lattice_angstrom": [[11.782, 0.0, 0.0], [0.0, 11.782, 0.0], [0.0, 0.0, 31.806]], "sites_fractional": [["Ga", 0.0222, 0.0124, 0.4659], ["In", 0.2676, 0.2821, 0.4636], ["Ga", 0.9798, 0.4917, 0.4489], ["In", 0.2667, 0.7465, 0.477], ["Ga", 0.4876, 0.9736, 0.4594], ["In", 0.7735, 0.2548, 0.4657], ["Ga", 0.4891, 0.4876, 0.4662], ["In", 0.6899, 0.6979, 0.4696], ["As", 0.1186, 0.375, 0.409], ["As", 0.3797, 0.1243, 0.4197], ["As", 0.1203, 0.8623, 0.4241], ["As", 0.3796, 0.6221, 0.4196], ["As", 0.6134, 0.363, 0.4212], ["As", 0.8842, 0.1128, 0.4168], ["As", 0.6095, 0.8545, 0.4163], ["As", 0.8616, 0.6316, 0.4157], ["Ga", 0.9964, 0.2431, 0.3694], ["In", 0.2432, 0.9951, 0.3731], ["Ga", 0.9958, 0.7505, 0.3727], ["In", 0.2533, 0.5058, 0.3683], ["Ga", 0.4994, 0.244, 0.3721], ["In", 0.7433, 0.9915, 0.3717], ["Ga", 0.4928, 0.7421, 0.3698], ["In", 0.7417, 0.4917, 0.3706], ["As", 0.1151, 0.125, 0.3241], ["As", 0.385, 0.375, 0.3241], ["As", 0.1151, 0.625, 0.3241], ["As", 0.385, 0.875, 0.3241], ["As", 0.6151, 0.125, 0.3241], ["As", 0.885, 0.375, 0.3241], ["As", 0.6151, 0.625, 0.3241], ["As", 0.885, 0.875, 0.3241], ["Ga", 0.0, 0.0, 0.2778], ["In", 0.25, 0.25, 0.2778], ["Ga", 0.0, 0.5, 0.2778], ["In", 0.25, 0.75, 0.2778], ["Ga", 0.5, 0.0, 0.2778], ["In", 0.75, 0.25, 0.2778], ["Ga", 0.5, 0.5, 0.2778], ["In", 0.75, 0.75, 0.2778], ["As", 0.1151, 0.375, 0.2315], ["As", 0.385, 0.125, 0.2315], ["As", 0.1151, 0.875, 0.2315], ["As", 0.385, 0.625, 0.2315], ["As", 0.6151, 0.375, 0.2315], ["As", 0.885, 0.125, 0.2315], ["As", 0.6151, 0.875, 0.2315], ["As", 0.885, 0.625, 0.2315], ["Ga", 0.0, 0.25, 0.1852], ["In", 0.25, 0.0, 0.1852], ["Ga", 0.0, 0.75, 0.1852], ["In", 0.25, 0.5, 0.1852], ["Ga", 0.5, 0.25, 0.1852], ["In", 0.75, 0.0, 0.1852], ["Ga", 0.5, 0.75, 0.1852], ["In", 0.75, 0.5, 0.1852], ["As", 0.1151, 0.125, 0.1389], ["As", 0.385, 0.375, 0.1389], ["As", 0.1151, 0.625, 0.1389], ["As", 0.385, 0.875, 0.1389], ["As", 0.6151, 0.125, 0.1389], ["As", 0.885, 0.375, 0.1389], ["As", 0.6151, 0.625, 0.1389], ["As", 0.885, 0.875, 0.1389], ["Ga", 0.9993, 0.005, 0.0924], ["In", 0.2472, 0.2514, 0.0898], ["Ga", 0.0036, 0.4962, 0.0954], ["In", 0.2459, 0.7594, 0.0917], ["Ga", 0.5015, 0.0024, 0.0917], ["In", 0.742, 0.2563, 0.0918], ["Ga", 0.4965, 0.5063, 0.0944], ["In", 0.7497, 0.75, 0.0932], ["As", 0.104, 0.3785, 0.0443], ["As", 0.4007, 0.1408, 0.0437], ["As", 0.1309, 0.9054, 0.0447], ["As", 0.389, 0.6348, 0.0479], ["As", 0.6236, 0.4062, 0.0477], ["As", 0.8744, 0.1236, 0.0463], ["As", 0.6235, 0.8803, 0.0454], ["As", 0.9025, 0.6321, 0.0528], ["Ga", 0.952, 0.2774, 0.0024], ["In", 0.2817, 0.0192, 0.9916], ["Ga", 0.0261, 0.7553, 0.0104], ["In", 0.2465, 0.5161, 0.0061], ["Ga", 0.5049, 0.2928, 0.0021], ["In", 0.7819, 0.9711, 0.9965], ["Ga", 0.487, 0.7782, 0.003], ["In", 0.7679, 0.5313, 0.0014], ["O", 0.1545, 0.5145, 0.7064], ["O", 0.2569, 0.5038, 0.9388], ["O", 0.5135, 0.7504, 0.9459], ["O", 0.0666, 0.5206, 0.5705], ["Hf", 0.4205, 0.6423, 0.6035], ["Hf", 0.0471, 0.2814, 0.9048], ["Hf", 0.9761, 0.0214, 0.8575], ["Ti", 0.6169, 0.6798, 0.658], ["O", 0.2994, 0.1833, 0.6414], ["O", 0.1096, 0.4731, 0.7899], ["O", 0.021, 0.1361, 0.6245], ["O", 0.9391, 0.0744, 0.7255], ["O", 0.4091, 0.0646, 0.7015], ["O", 0.1648, 0.3015, 0.9511], ["O", 0.9925, 0.749, 0.5681], ["Hf", 0.742, 0.3374, 0.9259], ["O", 0.4374, 0.3724, 0.8912], ["Ti", 0.0119, 0.4463, 0.7178], ["O", 0.2931, 0.2567, 0.5609], ["O", 0.4658, 0.7071, 0.7951], ["O", 0.9774, 0.6715, 0.9208], ["Ti", 0.9576, 0.1928, 0.7574], ["O", 0.7366, 0.7687, 0.8919], ["O", 0.5453, 0.2482, 0.5328], ["Ti", 0.4263, 0.3294, 0.5551], ["O", 0.995, 0.9699, 0.5228], ["O", 0.8332, 0.3734, 0.9805], ["O", 0.2497, 0.0364, 0.8393], ["Ti", 0.3399, 0.9385, 0.8118], ["O", 0.8668, 0.1916, 0.5195], ["O", 0.0482, 0.2269, 0.5602], ["O", 0.3448, 0.9286, 0.6468], ["O", 0.066, 0.7301, 0.7625], ["O", 0.7512, 0.6731, 0.9622], ["Ti", 0.9492, 0.6158, 0.5482], ["O", 0.3718, 0.8696, 0.983], ["O", 0.2727, 0.6067, 0.5215], ["Hf", 0.8831, 0.1669, 0.5833], ["O", 0.699, 0.9783, 0.9393], ["O", 0.0446, 0.3016, 0.7324], ["O", 0.9379, 0.637, 0.8301], ["O", 0.3198, 0.3383, 0.7663], ["O", 0.9766, 0.898, 0.816], ["O", 0.6836, 0.4246, 0.6397], ["Ti", 0.0766, 0.8942, 0.5606], ["Ti", 0.1815, 0.6632, 0.6773], ["Ti", 0.1563, 0.5116, 0.5257], ["O", 0.6521, 0.9315, 0.8422], ["O", 0.2809, 0.9899, 0.925], ["Ti", 0.7026, 0.9844, 0.624], ["O", 0.8804, 0.868, 0.6831], ["Ti", 0.3699, 0.8455, 0.9209], ["O", 0.268, 0.7913, 0.8101], ["Ti", 0.9416, 0.758, 0.7942], ["O", 0.0396, 0.6724, 0.659], ["O", 0.1664, 0.6318, 0.8551], ["O", 0.6841, 0.9281, 0.7443], ["Ti", 0.2687, 0.1235, 0.8857], ["O", 0.3719, 0.1916, 0.9326], ["O", 0.2802, 0.7266, 0.9101], ["O", 0.6478, 0.864, 0.663], ["Ti", 0.5748, 0.099, 0.5417], ["Ti", 0.0174, 0.2605, 0.5059], ["Hf", 0.6248, 0.6529, 0.9131], ["O", 0.9004, 0.5031, 0.7507], ["Ti", 0.4425, 0.1688, 0.6593], ["O", 0.9585, 0.1609, 0.8153], ["O", 0.9153, 0.3715, 0.4789], ["O", 0.2037, 0.0042, 0.5746], ["O", 0.5064, 0.5547, 0.657], ["O", 0.81, 0.6583, 0.5232], ["Ti", 0.2692, 0.9707, 0.6965], ["O", 0.3944, 0.7838, 0.5697], ["O", 0.1452, 0.0425, 0.6828], ["Ti", 0.5046, 0.2372, 0.8997], ["Hf", 0.3696, 0.3364, 0.8287], ["O", 0.0947, 0.1531, 0.4767], ["O", 0.4754, 0.7574, 0.6482], ["O", 0.4066, 0.8661, 0.8662], ["O", 0.0153, 0.9015, 0.6188], ["O", 0.9291, 0.432, 0.6696], ["O", 0.6798, 0.489, 0.9238], ["Ti", 0.3023, 0.3456, 0.9346], ["O", 0.4851, 0.3098, 0.6885], ["O", 0.5936, 0.262, 0.9544], ["O", 0.1291, 0.6592, 0.9828], ["O", 0.8235, 0.0682, 0.6397], ["O", 0.8612, 0.5882, 0.5989], ["O", 0.2861, 0.6656, 0.7378], ["O", 0.6561, 0.2483, 0.8787], ["O", 0.9083, 0.8381, 0.9815], ["Ti", 0.8323, 0.4492, 0.6267], ["Ti", 0.709, 0.7382, 0.5608], ["O", 0.4166, 0.1754, 0.856], ["Ti", 0.8649, 0.7619, 0.9314], ["O", 0.4342, 0.5212, 0.7406], ["O", 0.5173, 0.3397, 0.7993], ["O", 0.6076, 0.6624, 0.5958], ["Ti", 0.7752, 0.4219, 0.7671], ["O", 0.9668, 0.2107, 0.9522], ["O", 0.4324, 0.8439, 0.7217], ["O", 0.8214, 0.7515, 0.76], ["O", 0.4948, 0.2686, 0.6109], ["O", 0.0947, 0.117, 0.8886], ["Ti", 0.6209, 0.9965, 0.7921], ["O", 0.5965, 0.052, 0.4896], ["O", 0.7751, 0.8476, 0.5968], ["O", 0.5878, 0.5746, 0.4941], ["O", 0.6391, 0.81, 0.5224], ["O", 0.6108, 0.6988, 0.7184], ["Hf", 0.2608, 0.4943, 0.7594], ["O", 0.7739, 0.6839, 0.6656], ["O", 0.3918, 0.3909, 0.4978], ["O", 0.7578, 0.4044, 0.8213], ["O", 0.248, 0.9492, 0.7585], ["O", 0.3767, 0.8962, 0.4916], ["O", 0.8186, 0.0764, 0.8671], ["Ti", 0.7493, 0.8143, 0.7153], ["O", 0.8482, 0.3219, 0.5962], ["Ti", 0.502, 0.3833, 0.7449], ["O", 0.4451, 0.4667, 0.5874], ["O", 0.1925, 0.8189, 0.6962], ["O", 0.146, 0.3649, 0.5045], ["O", 0.4469, 0.0246, 0.5586], ["Hf", 0.9119, 0.7562, 0.6327], ["O", 0.7097, 0.0763, 0.5737], ["Ti", 0.3402, 0.9114, 0.5498], ["O", 0.5595, 0.0481, 0.6421], ["O", 0.904, 0.9019, 0.8987], ["Hf", 0.9809, 0.0132, 0.6678], ["Ti", 0.0547, 0.5383, 0.8371], ["Hf", 0.1421, 0.6154, 0.9195], ["O", 0.8749, 0.3057, 0.8856], ["O", 0.2727, 0.6345, 0.6346], ["O", 0.6767, 0.1343, 0.7995], ["Hf", 0.3586, 0.6698, 0.8455], ["O", 0.0373, 0.5809, 0.4953], ["O", 0.3766, 0.3719, 0.9858], ["Ti", 0.4627, 0.6947, 0.741], ["Ti", 0.745, 0.9409, 0.8878], ["Hf", 0.1836, 0.1586, 0.5967], ["O", 0.4663, 0.9994, 0.792], ["O", 0.2308, 0.2845, 0.8738], ["Ti", 0.5325, 0.4041, 0.6392], ["O", 0.1923, 0.8303, 0.5316], ["O", 0.8243, 0.2712, 0.7638], ["O", 0.3297, 0.5092, 0.8213], ["O", 0.6464, 0.43, 0.7361], ["Ti", 0.4827, 0.9083, 0.6713], ["Ti", 0.2025, 0.7948, 0.7561], ["O", 0.0587, 0.462, 0.8891], ["O", 0.4968, 0.6266, 0.8754], ["Hf", 0.7839, 0.2314, 0.8322]]}, "structure_after_r2scan": {"lattice_angstrom": [[11.782, 0.0, 0.0], [0.0, 11.782, 0.0], [0.0, 0.0, 31.806]], "sites_fractional": [["Ga", 0.0233, 0.0137, 0.465], ["In", 0.267, 0.2788, 0.4641], ["Ga", 0.9834, 0.4899, 0.4482], ["In", 0.2692, 0.747, 0.4766], ["Ga", 0.4886, 0.9723, 0.4588], ["In", 0.7756, 0.2564, 0.4651], ["Ga", 0.4907, 0.4857, 0.465], ["In", 0.6921, 0.6944, 0.4681], ["As", 0.1222, 0.374, 0.4088], ["As", 0.3813, 0.1238, 0.42], ["As", 0.1205, 0.8612, 0.4239], ["As", 0.3825, 0.6238, 0.4195], ["As", 0.6147, 0.3607, 0.4206], ["As", 0.8851, 0.1135, 0.4162], ["As", 0.6108, 0.8533, 0.4159], ["As", 0.8658, 0.6322, 0.4157], ["Ga", 0.9975, 0.2439, 0.3694], ["In", 0.2439, 0.9953, 0.3737], ["Ga", 0.9976, 0.7508, 0.3722], ["In", 0.2551, 0.5077, 0.3685], ["Ga", 0.4988, 0.2434, 0.3718], ["In", 0.7431, 0.9913, 0.3719], ["Ga", 0.4934, 0.7423, 0.3694], ["In", 0.7427, 0.4928, 0.3711], ["As", 0.1151, 0.125, 0.3241], ["As", 0.385, 0.375, 0.3241], ["As", 0.1151, 0.625, 0.3241], ["As", 0.385, 0.875, 0.3241], ["As", 0.6151, 0.125, 0.3241], ["As", 0.885, 0.375, 0.3241], ["As", 0.6151, 0.625, 0.3241], ["As", 0.885, 0.875, 0.3241], ["Ga", 0.0, 0.0, 0.2778], ["In", 0.25, 0.25, 0.2778], ["Ga", 0.0, 0.5, 0.2778], ["In", 0.25, 0.75, 0.2778], ["Ga", 0.5, 0.0, 0.2778], ["In", 0.75, 0.25, 0.2778], ["Ga", 0.5, 0.5, 0.2778], ["In", 0.75, 0.75, 0.2778], ["As", 0.1151, 0.375, 0.2315], ["As", 0.385, 0.125, 0.2315], ["As", 0.1151, 0.875, 0.2315], ["As", 0.385, 0.625, 0.2315], ["As", 0.6151, 0.375, 0.2315], ["As", 0.885, 0.125, 0.2315], ["As", 0.6151, 0.875, 0.2315], ["As", 0.885, 0.625, 0.2315], ["Ga", 0.0, 0.25, 0.1852], ["In", 0.25, 0.0, 0.1852], ["Ga", 0.0, 0.75, 0.1852], ["In", 0.25, 0.5, 0.1852], ["Ga", 0.5, 0.25, 0.1852], ["In", 0.75, 0.0, 0.1852], ["Ga", 0.5, 0.75, 0.1852], ["In", 0.75, 0.5, 0.1852], ["As", 0.1151, 0.125, 0.1389], ["As", 0.385, 0.375, 0.1389], ["As", 0.1151, 0.625, 0.1389], ["As", 0.385, 0.875, 0.1389], ["As", 0.6151, 0.125, 0.1389], ["As", 0.885, 0.375, 0.1389], ["As", 0.6151, 0.625, 0.1389], ["As", 0.885, 0.875, 0.1389], ["Ga", 0.9999, 0.0037, 0.0921], ["In", 0.249, 0.2492, 0.0895], ["Ga", 0.0048, 0.4946, 0.0948], ["In", 0.2479, 0.7571, 0.0914], ["Ga", 0.5018, 0.0013, 0.0912], ["In", 0.7445, 0.2533, 0.0917], ["Ga", 0.4979, 0.5043, 0.094], ["In", 0.7499, 0.7497, 0.0932], ["As", 0.1033, 0.3738, 0.0436], ["As", 0.3995, 0.1354, 0.0423], ["As", 0.1303, 0.9014, 0.0438], ["As", 0.3894, 0.6308, 0.0467], ["As", 0.6236, 0.4007, 0.0469], ["As", 0.874, 0.1191, 0.045], ["As", 0.6223, 0.8769, 0.0444], ["As", 0.9013, 0.63, 0.0524], ["Ga", 0.952, 0.2722, 0.0011], ["In", 0.2796, 0.0107, 0.9904], ["Ga", 0.0251, 0.7507, 0.0095], ["In", 0.245, 0.511, 0.0055], ["Ga", 0.5051, 0.2859, 0.0011], ["In", 0.7819, 0.9636, 0.9952], ["Ga", 0.4875, 0.772, 0.0014], ["In", 0.7688, 0.5249, 0.0015], ["O", 0.1549, 0.5082, 0.7047], ["O", 0.2571, 0.4991, 0.9379], ["O", 0.5142, 0.7423, 0.9444], ["O", 0.0693, 0.5212, 0.5702], ["Hf", 0.4224, 0.6398, 0.6019], ["Hf", 0.0471, 0.2746, 0.9031], ["Hf", 0.9773, 0.014, 0.8559], ["Ti", 0.6187, 0.6765, 0.6562], ["O", 0.3029, 0.1819, 0.6399], ["O", 0.1097, 0.4707, 0.7882], ["O", 0.0234, 0.133, 0.6233], ["O", 0.9432, 0.0696, 0.7244], ["O", 0.413, 0.0588, 0.6989], ["O", 0.1656, 0.2974, 0.9486], ["O", 0.9922, 0.7484, 0.5664], ["Hf", 0.7419, 0.3309, 0.9247], ["O", 0.4364, 0.3683, 0.8891], ["Ti", 0.0136, 0.4396, 0.717], ["O", 0.2968, 0.2508, 0.5582], ["O", 0.4629, 0.7052, 0.7925], ["O", 0.9774, 0.6645, 0.9186], ["Ti", 0.9588, 0.1879, 0.7563], ["O", 0.7367, 0.7602, 0.8899], ["O", 0.5488, 0.2466, 0.5309], ["Ti", 0.4287, 0.3269, 0.5532], ["O", 0.9979, 0.9698, 0.5218], ["O", 0.8343, 0.369, 0.9785], ["O", 0.2509, 0.0303, 0.8374], ["Ti", 0.3391, 0.9313, 0.8099], ["O", 0.8702, 0.1899, 0.5184], ["O", 0.0502, 0.2261, 0.5595], ["O", 0.3489, 0.9257, 0.6435], ["O", 0.0635, 0.7261, 0.7571], ["O", 0.7521, 0.663, 0.9602], ["Ti", 0.9505, 0.6135, 0.5475], ["O", 0.375, 0.8657, 0.981], ["O", 0.2756, 0.6052, 0.5196], ["Hf", 0.8861, 0.1646, 0.5821], ["O", 0.7013, 0.9689, 0.9372], ["O", 0.0482, 0.2956, 0.7315], ["O", 0.9407, 0.6339, 0.8273], ["O", 0.3175, 0.3351, 0.7648], ["O", 0.9846, 0.8935, 0.8132], ["O", 0.6858, 0.425, 0.6384], ["Ti", 0.078, 0.8933, 0.5597], ["Ti", 0.1823, 0.6571, 0.6757], ["Ti", 0.1582, 0.5118, 0.5251], ["O", 0.6545, 0.9215, 0.8391], ["O", 0.2839, 0.9839, 0.9229], ["Ti", 0.7062, 0.9816, 0.6223], ["O", 0.8819, 0.8655, 0.6816], ["Ti", 0.372, 0.8396, 0.9194], ["O", 0.2636, 0.7852, 0.8077], ["Ti", 0.9447, 0.7548, 0.7918], ["O", 0.0408, 0.6683, 0.657], ["O", 0.1679, 0.6269, 0.8542], ["O", 0.6817, 0.9263, 0.7414], ["Ti", 0.2704, 0.1185, 0.8838], ["O", 0.3721, 0.1865, 0.9303], ["O", 0.2801, 0.7219, 0.9095], ["O", 0.6493, 0.8605, 0.6607], ["Ti", 0.5772, 0.0975, 0.5409], ["Ti", 0.0193, 0.2591, 0.5052], ["Hf", 0.625, 0.6448, 0.9111], ["O", 0.9005, 0.4967, 0.7492], ["Ti", 0.4457, 0.1668, 0.6576], ["O", 0.9588, 0.1557, 0.8139], ["O", 0.9169, 0.371, 0.4782], ["O", 0.2057, 0.0046, 0.5735], ["O", 0.5076, 0.552, 0.6554], ["O", 0.8112, 0.6549, 0.5223], ["Ti", 0.273, 0.9645, 0.6939], ["O", 0.3969, 0.7802, 0.5677], ["O", 0.1493, 0.0376, 0.6804], ["Ti", 0.5049, 0.2335, 0.8979], ["Hf", 0.3677, 0.3319, 0.827], ["O", 0.0993, 0.153, 0.476], ["O", 0.4772, 0.7542, 0.6464], ["O", 0.4049, 0.8561, 0.8637], ["O", 0.0178, 0.8981, 0.6179], ["O", 0.9318, 0.4252, 0.6684], ["O", 0.6796, 0.4811, 0.9204], ["Ti", 0.304, 0.3418, 0.9337], ["O", 0.4866, 0.3072, 0.6867], ["O", 0.5923, 0.2575, 0.9527], ["O", 0.1269, 0.6541, 0.9817], ["O", 0.8265, 0.0655, 0.6384], ["O", 0.864, 0.5855, 0.5985], ["O", 0.285, 0.6616, 0.7354], ["O", 0.6563, 0.2412, 0.877], ["O", 0.9081, 0.8321, 0.9794], ["Ti", 0.835, 0.4461, 0.6257], ["Ti", 0.7099, 0.7354, 0.5589], ["O", 0.4175, 0.171, 0.854], ["Ti", 0.8642, 0.7536, 0.9301], ["O", 0.4345, 0.5177, 0.7387], ["O", 0.5161, 0.3366, 0.7978], ["O", 0.6094, 0.6591, 0.5943], ["Ti", 0.7761, 0.4132, 0.7648], ["O", 0.9685, 0.205, 0.951], ["O", 0.4306, 0.8403, 0.719], ["O", 0.8213, 0.7524, 0.7591], ["O", 0.498, 0.2662, 0.6093], ["O", 0.0948, 0.1105, 0.8869], ["Ti", 0.6205, 0.9903, 0.7902], ["O", 0.598, 0.05, 0.489], ["O", 0.7776, 0.8449, 0.5948], ["O", 0.5915, 0.5707, 0.4927], ["O", 0.6396, 0.807, 0.5205], ["O", 0.6111, 0.698, 0.7166], ["Hf", 0.2611, 0.4912, 0.758], ["O", 0.7754, 0.6827, 0.6647], ["O", 0.3934, 0.3889, 0.4966], ["O", 0.7575, 0.3957, 0.8189], ["O", 0.2495, 0.9443, 0.7561], ["O", 0.3763, 0.8977, 0.491], ["O", 0.8192, 0.067, 0.8645], ["Ti", 0.7502, 0.8113, 0.7135], ["O", 0.8497, 0.3199, 0.5945], ["Ti", 0.5021, 0.3796, 0.7436], ["O", 0.4479, 0.464, 0.586], ["O", 0.1961, 0.8138, 0.6931], ["O", 0.1461, 0.3651, 0.5041], ["O", 0.4501, 0.0224, 0.5576], ["Hf", 0.9135, 0.7538, 0.6314], ["O", 0.7135, 0.0731, 0.5722], ["Ti", 0.3417, 0.91, 0.5496], ["O", 0.5629, 0.0459, 0.6403], ["O", 0.9046, 0.8928, 0.8957], ["Hf", 0.9842, 0.0101, 0.6663], ["Ti", 0.0561, 0.5342, 0.8361], ["Hf", 0.1426, 0.6106, 0.9188], ["O", 0.8746, 0.2974, 0.8839], ["O", 0.2743, 0.6287, 0.633], ["O", 0.676, 0.1277, 0.7978], ["Hf", 0.3582, 0.6669, 0.8442], ["O", 0.0386, 0.5799, 0.4949], ["O", 0.3778, 0.3667, 0.9842], ["Ti", 0.4616, 0.6914, 0.7385], ["Ti", 0.7464, 0.9316, 0.8855], ["Hf", 0.1858, 0.1579, 0.5956], ["O", 0.4658, 0.9928, 0.7905], ["O", 0.2297, 0.277, 0.8708], ["Ti", 0.5345, 0.402, 0.6375], ["O", 0.1941, 0.8287, 0.5314], ["O", 0.8229, 0.2625, 0.761], ["O", 0.3303, 0.5057, 0.8193], ["O", 0.6462, 0.4259, 0.7344], ["Ti", 0.486, 0.9067, 0.6693], ["Ti", 0.2012, 0.7917, 0.7536], ["O", 0.0596, 0.4561, 0.8876], ["O", 0.4971, 0.6231, 0.8728], ["Hf", 0.784, 0.2239, 0.8308]]}, "definitions": "The barrier for holes is the channel's valence edge less the insulator's, and that for electrons is the insulator's conduction edge less the channel's. By our own rule, the glass's valence edge passes over one filled level for every 20 anions, which in oxides usually puts it 0.2 to 0.7 eV under the highest, and with nitrogen can put it further. Its conduction edge passes over up to as many empty levels that are spread over fewer than ten atoms.", "run_times": ["r²SCAN and HSE06 on the channel's crystal in our DFT code (8 atoms): 279 s on 16 vCPUs (AMD EPYC).", "melt, quench and vibrations of the glass with PET-MAD, 6 runs (102 atoms): 1,561 to 2,541 s each on 4 vCPUs (AMD EPYC).", "r²SCAN relaxation of the glass in our DFT code, 6 runs (102 atoms): 176 to 588 s each on 16 vCPUs (AMD EPYC).", "levels of the glass in our DFT code, once with HSE06 and twice with dielectric-dependent PBE0, 6 runs (102 atoms): 340 to 670 s each on 16 vCPUs (AMD EPYC).", "melt and quench of the insulator on the channel with PET-MAD, 10 runs (241 atoms): 1,043 to 1,632 s each on 16 vCPUs (AMD EPYC).", "r²SCAN relaxation of the stack in our DFT code, 10 runs (241 atoms): 284 to 987 s each on 16 vCPUs (AMD EPYC, Intel Xeon)."]}